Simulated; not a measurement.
{"formula": "Sr6Cu3N5", "space_group": "P4_2mc", "property": "Bader charges", "method": {"name": "r²SCAN, with Bader's analysis of the density", "program": "our DFT code", "known_error": "In our tests on over 100 crystals, our DFT code's and VASP's mean charges of an element differed by 0.01 e in the median, and by about 0.3 e at most, in perchlorates, where our DFT code's match a calculation with all the electrons."}, "notes": ["Sites are numbered by element in the order of the structure's list, and are given only where an element's atoms differ by 0.05 e or more.", "A Bader charge is not an oxidation state: in a salt it's usually smaller, and in an alloy it also counts how the atoms share the space.", "Our own script averages the atoms' charges, and gives any maximum of the density on a bond between two like atoms of a non-metal or metalloid to those atoms."], "values": {"mean_charges_e": {"Sr": 1.41, "Cu": 0.08, "N": -1.74}, "charges_of_unlike_sites_e": {"N1": -1.58, "N2": -1.78, "N3": -1.77}, "mean_basin_volumes_Å3": {"Sr": 19.6, "Cu": 19.4, "N": 19.4}}, "structure": {"cell": {"a": 8.632, "c": 7.325}, "sites": [["Sr", "2a", 0, 0, 0], ["Sr", "2c", 0, 0.5, 0.0213], ["Sr", "8f", 0.2662, 0.3039, 0.7071], ["Cu", "2b", 0.5, 0.5, 0.4689], ["Cu", "4d", 0.3597, 0, 0.9291], ["N", "2c", 0, 0.5, 0.6262], ["N", "4d", 0.2202, 0, 0.7373], ["N", "4e", 0.2877, 0.5, 0.9804]], "relaxed_in": "r²SCAN", "starting_structure": "a measured one from the Crystallography Open Database"}, "ground_state": {"method": "r²SCAN", "program": "our DFT code", "energy_above_hull_meV_per_atom": 0, "magnetic_order": "none"}, "notes_on_the_results": {"notes": ["The remaining notes are on the crystal's structure and ground state.", "At its size, the gap in r²SCAN is typically 20 to 40% too narrow, by our tests, and can be under half the real one."]}, "run_times": {"this_property": ["Our DFT code, r²SCAN single point with Bader charges (28 atoms, 72 k-points): 45 s on 4 vCPUs (AMD EPYC)."]}}